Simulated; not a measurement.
{"formula": "CaNp2Cl8", "space_group": "C2/m", "property": "magnetic ground state among collinear orders", "method": {"name": "r²SCAN+rVV10", "program": "dft", "known_error": "On compounds of Ce, Yb and the actinides in our tests, it told rightly whether a magnet has a net moment or is an antiferromagnet in 29 of 41, and gave moments to 30 of 43 that have no magnetic order."}, "notes": ["The moments are spins alone, and a site's is that within a sphere whose radius is about 0.4 of its atom's shortest bond.", "The values with spin–orbit coupling rest on a further run, with no atom moved and the spins started along c. All the others leave it out. A small change in an actinide's spin doesn't show that the coupling matters little.", "A partly filled 5f shell has several states in r²SCAN, and a calculation can end in one that is up to 0.1 eV per atom above the lowest, with another gap and another ranking of the magnetic orders.", "The moments on neptunium are the spins alone, without the orbital moment, which opposes the spin and is usually as large or larger. The real moments on neptunium, and their order, may be quite different, or they may vanish.", "r²SCAN puts the filled 5f levels of neptunium too high and the empty ones too low, so the real gap may be much wider than r²SCAN's, as it was by 1.5 to 2 eV in our tests of three dioxides.", "With spin–orbit coupling a gap in r²SCAN+rVV10 is usually too narrow, so it needn't be nearer the real one than the gap without."], "caution": "Some of these results are doubtful; see the notes after them.", "structure": {"cell": {"a": 20.014, "b": 4.049, "c": 7.155, "beta": 90.69}, "sites": [["Ca", "2a", 0, 0, 0], ["Np", "4i", 0.34, 0, 0.6698], ["Cl", "4i", 0.1079, 0, 0.5437], ["Cl", "4i", 0.1378, 0, 0.0436], ["Cl", "4i", 0.2646, 0, 0.3159], ["Cl", "4i", 0.4831, 0, 0.7531]], "relaxed_in": "r²SCAN+rVV10", "starting_structure": "a calculated one from the Alexandria database"}, "values": {"magnetic_order": "antiferromagnetic", "kind_of_order_is_decided_in_this_method": true, "net_moment_μB_per_formula_unit": 0.0, "site_moments_μB": {"Np": [3.69, -3.69]}, "with_spin_orbit": {"sizes_of_spin_moments_μB": {"Np": 3.56}}, "without_it_on_the_same_k_points": {"sizes_of_spin_moments_μB": {"Np": 3.69}}, "list_of_orders": [{"order": "the ground state's order (spins opposed in none of the Np–Np pairs at 4.04 Å, all at 4.78 Å, all at 6.31 Å and none at 6.87 Å)", "energy_meV_per_magnetic_atom": -2.6}, {"order": "spins opposed in none of the Np–Np pairs at 4.04 Å, all at 4.78 Å, none at 6.31 Å and all at 6.87 Å", "energy_meV_per_magnetic_atom": -1.7}, {"order": "spins opposed in half of the Np–Np pairs at 4.04 Å, 1/4 at 4.78 Å, 1/4 at 6.31 Å and none at 6.87 Å", "energy_meV_per_magnetic_atom": -0.3}, {"order": "spins opposed in none of the Np–Np pairs at 4.04 Å, none at 4.78 Å, all at 6.31 Å and all at 6.87 Å", "energy_meV_per_magnetic_atom": -0.1}, {"order": "parallel spins", "energy_meV_per_magnetic_atom": 0}, {"order": "spins opposed in all of the Np–Np pairs at 4.04 Å, half at 4.78 Å, half at 6.31 Å and all at 6.87 Å", "energy_meV_per_magnetic_atom": 0.4}]}, "ground_state": {"method": "r²SCAN+rVV10", "program": "dft", "energy_above_hull_meV_per_atom": 51}, "notes_on_the_results": {"notes": ["By their coarse meshes of k-points, the list's energies can be several meV off.", "Spins are parallel out to 4.05 Å, and opposed in all of the Np–Np pairs at 4.77 Å and in all at 6.31 Å. The spins form alternating (101) layers, 3.4 Å apart.", "This is the lowest state found from 18 collinear starts. The list's distances and energies, per Np, are from rougher runs with fewer k-points, on the structure relaxed from parallel spins. With the two compared states relaxed and with the full k-points, this state lies 8.5 meV per Np below parallel spins. The list leaves out further states, from +0.3 up."]}}